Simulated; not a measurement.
{"formula": "Rb2K2ZnP2", "space_group": "R-3m", "property": "orbital make-up of the electronic states", "method": {"name": "r²SCAN+rVV10, with Löwdin's projections of the states", "program": "our DFT code", "known_error": "In our tests on 61 crystals, our DFT code and VASP agreed within 0.05 eV on a centre and 1 point on a share nine times in ten, but another choice of orbitals often changes a share by 10 to 60% of itself, and typically moves a centre by 0.1 eV, or by 0.3 for an early metal's d and 0.7 for a metal's p."}, "notes": ["Our DFT code projects the states on free atoms' orbitals, made orthogonal by Löwdin's method, and our own script averages over energy, so counts and shares are approximate.", "A shell's centre is the mean energy of the middle 80% of its filled states, over all its element's atoms, and its marks are the means around their 10% and 90% points. Its count includes its share of the bonds, so a formally empty shell has one too.", "In our tests against measurement (in arXiv:1505.05245 and arXiv:2007.11150), r²SCAN put the d states of Zn and Cd 1.6 to 3.2 eV too high.", "Energies are from the valence-band top, and states are counted down to −17 eV. A shell may have gaps between its marks, so its centre is a mean and needn't be a level. Weight in a distant band can pull a mark far out, and the centre too.", "The shares of the highest filled and the lowest empty state are means over any states that are degenerate with them. Those within 0.3 eV can differ, since a flatter band nearby can outweigh that state.", "These states are calculated without spin–orbit coupling, which would split Rb 4p.", "The remaining notes are on the crystal's structure and ground state.", "The gap in r²SCAN+rVV10 is typically 20 to 30% too narrow, by our tests."], "caution": "Some of these results are doubtful; see the notes after them.", "values": {"filled_shells": {"Rb 4p": {"electrons_per_atom": 6.0, "centre_eV": -11.71, "lower_mark_eV": -11.9, "upper_mark_eV": -11.6}, "K 3p": {"electrons_per_atom": 6.0, "centre_eV": -14.57, "lower_mark_eV": -14.7, "upper_mark_eV": -14.5}, "Zn 3d": {"electrons_per_atom": 9.9, "centre_eV": -6.66, "lower_mark_eV": -7.0, "upper_mark_eV": -6.4}, "P 3p": {"electrons_per_atom": 4.7, "centre_eV": -0.9, "lower_mark_eV": -2.6, "upper_mark_eV": -0.1}}, "shares_within_0.3_eV_of_the_valence_band_top_percent": {"P 3p": 91, "Zn 3d": 1, "the rest": 7}, "shares_within_0.3_eV_of_the_conduction_band_bottom_percent": {"P 3p": 7, "Zn 3d": 1, "the rest": 92}, "shares_of_the_highest_filled_state_percent": {"P 3p": 94, "Zn 3d": 1, "the rest": 5}, "shares_of_the_lowest_empty_state_percent": {"P 3p": 2, "Zn 3d": 1, "the rest": 97}}, "structure": {"cell": {"a": 5.662, "c": 26.936}, "sites": [["Rb", "6c", 0, 0, 0.2078], ["K", "6c", 0, 0, 0.3811], ["Zn", "3a", 0, 0, 0], ["P", "6c", 0, 0, 0.0813]], "relaxed_in": "r²SCAN+rVV10", "starting_structure": "a calculated one, made by putting other elements into a structure from the Materials Project or the Crystallography Open Database and relaxing it with the learned potential PET-OMat"}, "ground_state": {"method": "r²SCAN+rVV10", "program": "our DFT code", "energy_above_hull_meV_per_atom": 1, "magnetic_order": "none"}, "notes_on_the_results": {"notes": ["The highest energy at which Rb 4p holds most of the states is −11.56 eV, and the next band begins 1.95 eV above that. The highest energy at which K 3p holds most of the states is −14.46 eV, and the next band begins 2.50 eV above that.", "The rest of the states lies in shells that aren't named, such as most elements' outer s, or in no orbital, as between the atoms. At the conduction-band bottom it is so large that the named shells are a poor description. Most metals' empty p shells aren't projected on, so their neighbours' counts and shares take in part of that weight."]}, "run_times": {"this_property": ["Our DFT code, r²SCAN+rVV10 single point with density of states (7 atoms, 5×5×5 k-mesh, 12×12×12 k-mesh for the density of states): 10 s on 16 vCPUs (AMD EPYC)."]}}